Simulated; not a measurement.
{"property": "adsorption energy", "adsorbate": "HNEtMe", "adsorbate_name": "ethylmethylamine", "adsorbate_formula": "C3H9N", "surface": "TiN(111), with a full layer of NH in the places of the next N", "series": ["Adsorption of the secondary amines on TiN(111), with a full layer of NH in the places of the next N, changing the alkyl groups"], "definition": "The energy of the slab with one adsorbate, less those of the relaxed clean slab and the free adsorbate, so that a negative one means binding. It has no zero-point, thermal or spin–orbit term.", "method": "Plane-wave PAW DFT, with a dipole correction and Gaussian smearing of 0.2 eV, extrapolated to none. r²SCAN+rVV10 relaxed the slabs at a cutoff of 570 eV with a shifted 2×2 mesh, and their energies are single points with a shifted 3×3 mesh. rev-vdW-DF2 and vdW-DF2 each relaxed the lowest structure and its references again, with no search of its own (so a looser form may be lower in it) and with the slab scaled to its own lattice, at 510 eV (570 for vdW-DF2). The free adsorbate is in a box, at Γ with 0.01 eV of smearing, relaxed from a conformer that the learned potential OrbMol chose. The DFT code's cutoffs are the middle of a smooth edge, and its single points have its search for lower electronic states. The slab's runs have no spin.", "slab": "The slab was cut from the bulk crystal, with 7 atomic layers, of which 4 are Ti. The lowest 3 are held at the bulk's places. A held layer of O covers its back. Its cell has 48 Ti, 48 N, 12 H and 12 O, and one adsorbate on one side, which is 1.08 per nm².", "search": "The learned potential PET-MAD with D3 and another learned potential proposed poses from 240 starts and 48 further moves. DFT took a few steps in 10 trials, and went on to relax 4. The search was for the whole molecule, and didn't look for its reactions, whose products may lie much lower. Starts were put in contact, so a barrier may lie between the gas and a structure here.", "known_errors": "This sort of face wasn't checked against measurements. On others r²SCAN+rVV10 mostly bound small adsorbates too strongly, with mean errors of 23% for atoms, radicals and CO on bare metals, 31% for other molecules there and 41% on bare conducting compounds. Against the RPA on its own structures, on Cu, Ru, Mo and TiN, r²SCAN+rVV10 bound molecules more strongly by 0.42 eV on average (44%, in 38 cases), and atoms and radicals by 0.45 eV (12%, in 17). rev-vdW-DF2 did so by 21% and 13%. In 70 random cases, two searches that were at least as thorough as this one differed by over 0.05 eV in five (by up to 1.2 eV, or about 50%), and in a sixth only one of them found a minimum with the molecule whole. So a lower structure is missed in a few per cent or more. In 25 cases, 1.3 to 2 times the area moved the energy by 0.02 eV on average (1%), and 0.19 at most. On ten metallic faces two more held layers moved CO's and O's energies by 0.06 eV on average (2%), and by 0.13 at most.", "notes": ["The full, ordered layer is an idealised ending."], "adsorption_energy_eV": {"r²SCAN+rVV10": -0.48, "rev-vdW-DF2": -0.4, "vdW-DF2": -0.41}, "agreement": "The 3 functionals agree on the sign. They span 0.08 eV, or 17% of r²SCAN+rVV10's value.", "in_r²SCAN+rVV10": {"geometry": {"about": "A bond here is a distance within 0.4 Å of the sum of two covalent radii, or 0.3 Å with H.", "binding": "No atom of it is within bonding distance of the surface, and it has no ordinary hydrogen bond.", "pair_that_comes_nearest_to_a_bond_ang": {"adsorbate H to surface H": 2.0}, "height_of_its_lowest_N_over_the_outermost_N_ang": 2.93, "largest_move_in_the_slab_but_for_H_ang": {"Ti": 0.03}, "shortest_distance_to_its_periodic_images_ang": 5.91}, "parts_of_the_energy_eV": {"straining_the_slab": 0.04, "straining_the_adsorbate": 0.01, "between_its_periodic_images_without_the_slab": 0.0, "joining_the_two_in_those_shapes": -0.53}, "rVV10's_term_within_the_whole_eV": -0.31, "bader_charges_e": {"net_on_the_adsorbate's_atoms": -0.02}, "dipole_of_the_free_adsorbate_debye": 0.9, "work_function_clean_and_covered_eV": [2.49, 2.76], "other_relaxed_structures": [{"binding": "No atom of it is within bonding distance of the surface. It accepts 1 hydrogen bond.", "energy_from_the_same_zero_eV": -0.44}, {"binding": "No atom of it is within bonding distance of the surface, and it has no ordinary hydrogen bond.", "energy_from_the_same_zero_eV": -0.42}], "structure": {"about": "In Å, from the slab's nearest atom, with z along the outward normal.", "cell_ang": [[10.347, 0.0, 0.0], [-5.174, 8.961, 0.0], [0.0, 0.0, 31.0]], "adsorbate": ["C -2.99 -0.21 2.29", "C -1.49 -0.20 2.47", "N -0.87 -1.41 1.93", "C 0.56 -1.45 2.19", "H -3.44 0.68 2.74", "H -3.43 -1.10 2.76", "H -3.27 -0.21 1.23", "H -1.06 0.72 2.02", "H -1.24 -0.16 3.54", "H -1.02 -1.44 0.92", "H 0.72 -1.54 3.27", "H 1.00 -2.33 1.71", "H 1.10 -0.56 1.85"], "nearest_atoms_of_the_slab": ["H 0.00 0.00 0.00", "H -2.79 -1.76 -0.01", "H -2.66 1.43 0.01", "H -0.11 -3.22 0.00", "H -5.29 -0.13 0.01", "H 2.52 -1.61 0.01", "N -0.07 -0.11 -1.00", "N -2.67 -1.62 -1.01", "N -0.08 -3.12 -1.00", "N -2.66 1.38 -1.00", "N -5.25 -0.12 -1.01", "H 2.50 1.38 0.01", "H -0.07 2.86 0.01", "N 2.51 -1.61 -1.00", "H 2.51 -4.62 0.01", "Ti -1.80 -0.12 -2.05", "Ti 0.78 -1.62 -2.06", "Ti -1.80 -3.11 -2.09", "H -2.66 -4.60 0.01", "N 2.51 1.37 -1.01", "H -5.26 -3.12 0.01", "Ti -4.40 -1.61 -2.08", "Ti -4.39 1.37 -2.07", "N -0.08 2.87 -1.01", "N 2.51 -4.60 -1.00", "H -5.26 2.86 0.01"]}}, "as_the_other_functionals_relaxed_it": {"rev-vdW-DF2": {"lattice_longer_by_percent": 0.1, "distance_from_its_H_to_H_ang": 2.02}, "vdW-DF2": {"lattice_longer_by_percent": 2.5, "distance_from_its_H_to_H_ang": 2.14}}, "orbital_levels_from_the_vacuum_eV": {"about": "An empty level within 1.2 eV of the vacuum is left out.", "r²SCAN+rVV10": {"free_adsorbate": {"highest_filled": -5.27}}}, "runs_below": "They are those on the slab with its adsorbate, and any that ran out of memory. The references' had like inputs, and are left out with their warnings. The first steps were stopped after six on purpose, which the DFT code can call a failure.", "run_times": ["relaxations with a learned potential, and not DFT (133 atoms): 38 s on one shared H100.", "search for poses with the learned potential PET-MAD-S 1.6.0 and D3 (133 atoms): 1,600 s on 16 vCPUs (AMD EPYC).", "r²SCAN+rVV10 first steps from several poses in the DFT code, 3 runs (133 atoms): 1,328 to 2,580 s each on 8 vCPUs (Intel Xeon).", "r²SCAN+rVV10 relaxation, 3 runs (133 atoms): 151 to 1,315 s each on 8 vCPUs (AMD EPYC, Intel Xeon).", "run in the DFT code that needed more memory, 2 runs: 398 to 2,454 s each on 8 vCPUs (AMD EPYC, Intel Xeon).", "r²SCAN+rVV10 single point (133 atoms): 320 s on 16 vCPUs (AMD EPYC).", "r²SCAN+rVV10 single point, 2 runs (133 atoms): 1,016 to 1,829 s each on 8 vCPUs (Intel Xeon).", "rev-vdW-DF2 relaxation (133 atoms): 513 s on 8 vCPUs (AMD EPYC).", "rev-vdW-DF2 single point (133 atoms): 148 s on 8 vCPUs (AMD EPYC).", "vdW-DF2 relaxation (133 atoms): 1,284 s on 8 vCPUs (Intel Xeon).", "vdW-DF2 single point (133 atoms): 70 s on 16 vCPUs (AMD EPYC)."]}